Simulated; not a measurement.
{"formula": "Na6CoS4", "space_group": "P6_3mc", "property": "lattice thermal conductivity", "of": {"temperature_K": 300}, "method": {"name": "the phonons' Boltzmann equation with three-phonon, four-phonon and isotope scattering but none by spins, and wave-like tunnelling between branches, on forces from r²SCAN", "program": "The DFT code, phono3py 4.13 and FourPhonon 1.3, with our own scripts for the force constants", "known_error": "In our test of r²SCAN near 300 K on 44 crystals that are bonded in three dimensions, it lay typically 13% above single crystals' measured values and 50% above polycrystals', and one in ten was off by a factor of 2. None of those was a metal or a magnet, or held hydrogen."}, "notes": ["The conductivity is a mean over directions, for the perfect lattice as it is at 0 K, whether or not that survives to this temperature.", "The force constants were fitted to the forces in 32 randomly displaced supercells, with Born charges found by perturbation theory with PBEsol+U, on the crystal as relaxed in that, with a U of 3.32 eV on Co.", "The strongest bonds set the cubic forces' share, which says little of a loosely held atom.", "The carriers' medians are weighted by the heat that each mode carries, and that of the free path needn't be the product of the other two. These medians follow whichever modes still carry the heat, so more scattering can raise them.", "Branches are counted from the lowest at each wavevector.", "The phonons' mesh has 343 wavevectors, and a listed mode's share of the heat is that of all its equivalent wavevectors together. The modes nearest Γ also stand for the longer waves that the mesh misses, so their shares, and those of the lowest frequencies, depend on the mesh.", "Tunnelling between branches is in the conductivity, and is left out of the shares of the heat and of the medians.", "An element's sites are numbered in the order in which the structure lists them.", "The heat capacity and the diffusivity too are the vibrations' alone.", "Wavevectors q are in the reciprocal axes of the conventional cell.", "The remaining notes are on the crystal's structure and ground state.", "r²SCAN can choose the wrong magnetic order, or give one to a crystal that really has none."], "caution": "The crystal's structure or ground state is in some doubt; see the notes after the results.", "values": {"conductivity_W_per_m_K": 1.7, "conductivity_by_axis_W_per_m_K": {"a": 1.6, "b": 1.6, "c": 1.8}, "isotopically_pure_conductivity_W_per_m_K": 1.7, "conductivity_in_100_nm_grains_W_per_m_K": 1.4, "conductivity_by_axis_within_one_100_nm_grain_W_per_m_K": {"a": 1.3, "b": 1.3, "c": 1.5}, "frequency_below_which_heat_is_carried_in_100_nm_grains_cm-1": {"50%": 52, "90%": 153}, "percent_of_heat_by_the_lowest_three_branches_in_100_nm_grains": 66, "lattice_thermal_diffusivity_mm2_per_s": 0.91, "isochoric_heat_capacity_MJ_per_m3_K": 1.83, "heat_carriers": {"median_free_path_nm": 17, "median_speed_km_per_s": 2.5, "median_lifetime_ps": 6.1, "percent_of_heat_capacity_that_carries_half_the_heat": 0.73}, "frequency_below_which_heat_is_carried_cm-1": {"50%": 44, "90%": 138}, "percent_of_heat_by_frequency_cm-1": {"0 to 20": 11, "20 to 40": 31, "40 to 60": 25, "60 to 80": 12, "80 to 100": 6, "100 to 120": 3, "120 to 140": 2, "140 to 160": 3, "160 to 180": 2, "180 to 200": 2, "over 200": 3}, "percent_of_heat_by_branch": {"1": 20, "2": 27, "3": 26, "4": 3, "5": 3, "6": 2, "7 to 66": 19}, "modes_that_carry_the_most_heat": [{"branch": 3, "at": "q = (1/7, 0, 0)", "equivalent_wavevectors": 6, "frequency_cm-1": 31, "speed_km_per_s": 4.9, "lifetime_ps": 14, "percent_of_heat": 7.0}, {"branch": 3, "at": "q = (1/7, 0, 1/7)", "equivalent_wavevectors": 12, "frequency_cm-1": 44, "speed_km_per_s": 4.4, "lifetime_ps": 8.4, "percent_of_heat": 6.3}, {"branch": 2, "at": "q = (1/7, 0, 1/7)", "equivalent_wavevectors": 12, "frequency_cm-1": 26, "speed_km_per_s": 2.7, "lifetime_ps": 18, "percent_of_heat": 5.1}, {"branch": 2, "at": "q = (1/7, 0, 0)", "equivalent_wavevectors": 6, "frequency_cm-1": 16, "speed_km_per_s": 2.6, "lifetime_ps": 37, "percent_of_heat": 4.9}, {"branch": 3, "at": "q = (0, 0, 1/7)", "equivalent_wavevectors": 2, "frequency_cm-1": 34, "speed_km_per_s": 4.7, "lifetime_ps": 19, "percent_of_heat": 3.6}, {"branch": 1, "at": "q = (1/7, 0, 1/7)", "equivalent_wavevectors": 12, "frequency_cm-1": 24, "speed_km_per_s": 2.5, "lifetime_ps": 14, "percent_of_heat": 3.4}, {"branch": 1, "at": "q = (1/7, 0, 0)", "equivalent_wavevectors": 6, "frequency_cm-1": 16, "speed_km_per_s": 2.5, "lifetime_ps": 24, "percent_of_heat": 3.0}, {"branch": 3, "at": "q = (1/7, 1/7, 1/7)", "equivalent_wavevectors": 12, "frequency_cm-1": 59, "speed_km_per_s": 3.8, "lifetime_ps": 4.5, "percent_of_heat": 2.0}], "heat_capacity_weighted_anharmonic_linewidth_percent_of_frequency": 3.1, "cubic_forces_at_classical_thermal_displacements_percent_of_harmonic": 25, "four_phonon_percent_of_heat_carrying_phonons_scattering": 11, "tunnelling_percent_of_conductivity": 23}, "structure": {"cell": {"a": 8.859, "c": 6.85}, "sites": [["Na", "6c", 0.1472, 0.8528, 0], ["Na", "6c", 0.4696, 0.5304, 0.3273], ["Co", "2b", "1/3", "2/3", 0.7115], ["S", "2b", "1/3", "2/3", 0.0507], ["S", "6c", 0.1893, 0.8107, 0.6044]], "relaxed_in": "r²SCAN", "starting_structure": "a measured one from the Crystallography Open Database"}, "ground_state": {"method": "r²SCAN", "program": "dft", "energy_above_hull_meV_per_atom": 0, "magnetic_order": "antiferromagnetic"}, "notes_on_the_results": {"notes": ["The forces are those of the antiferromagnetic state that was calculated, at 0 K. Its spins then have less symmetry than the crystal, so the fit averages the force constants over their domains, and misses the harmonic forces by 0.2%. Heat that the spins carry is left out, and so is their scattering of phonons. That scattering would lower the lattice's part, above all where the spins are disordered. In our test at 300 K, MnF₂, MnO and MnTe, and NiO and Fe₂O₃ with a U, came out at 0.7 to 1.4 times their measured conductivities, but Cr₂O₃ at 3.4 times.", "The conductivity would be 11% higher without four-phonon scattering, and unchanged in the relaxation-time approximation.", "Our own correction for the longest sound waves, which phono3py's mesh samples poorly, gives 12% of the conductivity.", "The grains' walls are taken to scatter every phonon. The conductivity in grains includes 0.38 W/(m K) of tunnelling, which was calculated again with the walls' scattering added to the modes' widths. The values by axis within one grain include tunnelling.", "Tunnelling isn't calculated again for the mean values without four-phonon scattering and with one isotope of each element, but is held at 0.37 W/(m K).", "By the fitted force constants, the lowest optical mode at Γ is 79 cm⁻¹, with 53% of its kinetic energy on Na (29% on Na1 and 24% on Na2) and 43% on S (30% on S1 and 13% on S2); and the lowest mode of the waves that double the cell, at M, is 46 cm⁻¹, moving the atoms mostly perpendicular to c, with 38% of its kinetic energy on S (29% on S2), 37% on Na (21% on Na2 and 16% on Na1) and 25% on Co. A mode can be low because its atoms are heavy, so these shares needn't show which atom is held most loosely.", "A separate calculation of its harmonic spectrum, by frozen waves, found no imaginary mode at its own wavevectors.", "The remaining notes are on the crystal's structure and ground state.", "Without a U, the gap in r²SCAN of a compound with moments on an open d shell can be several times too narrow."]}, "run_times": {"this_property": ["Drawing of randomly displaced supercells: 3 s on 4 vCPUs (AMD EPYC).", "r²SCAN single point, 36 runs (spin-polarised): from 25 s (132 atoms, 2 k-points) to 4.9 min (220 atoms, 2×2×2 k-mesh) on 16 vCPUs, summing to 48 min.", "PBEsol+U single point, 2 runs (44 atoms, 12 k-points, spin-polarised): 45 to 54 s each on 4 vCPUs (AMD EPYC).", "PBEsol+U single point (44 atoms, 48 k-points, spin-polarised): 35 s on 16 vCPUs (AMD EPYC).", "PBEsol+U search for the lowest filling of the orbitals (44 atoms, 4 k-points, spin-polarised, light settings): 2.3 min on 4 vCPUs (AMD EPYC).", "PBEsol+U relaxation (44 atoms, 12 k-points, spin-polarised, 4 steps): 24 s on 16 vCPUs (AMD EPYC).", "PBEsol+U single point with band energies, 3 runs (44 atoms, 48 k-points, spin-polarised): from 45 s (bands at 7 k-points) to 1.7 min (bands at 40 k-points) on 16 vCPUs (AMD EPYC), summing to 3.5 min.", "PBEsol+U DFPT permittivity and Born charges with their ground state (44 atoms, 16 k-points, further k-points of its own for the field's response, spin-polarised): 2.8 min on 16 vCPUs (AMD EPYC).", "phono3py and FourPhonon, phonon Boltzmann transport with three-phonon scattering and randomly sampled four-phonon processes, after a fit of force constants to given forces (22 atoms, 343 three-phonon q-points): 2.8 min on 16 vCPUs (Intel Xeon).", "Together these used 16 vCPU-hours."]}}